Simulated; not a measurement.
{"material": "amorphous BeO on monolayer WS₂", "family": "amorphous insulators on monolayer channels", "design": {"channel": "WS2", "host": "Be", "guest": null, "share": 0.5, "nitrogen": 0}, "what": "one periodic stack of amorphous BeO and monolayer WS₂, with two interfaces", "formula": "Be84W12H8O88S24", "method": "A stack is periodic, with one perfect trigonal prismatic sheet of 12 formula units between the two faces of a film of the insulator. The film was melted and quenched alone by the learned potential PET-MAD, with every mass set to 25 u, and four hydrogens on each face, which extra anions balance (two H₂O in an oxide). Restraints kept it within 21 Å, the anions apart, and each hydrogen on an anion near its face. That potential, with D3's dispersion, laid the sheet on the film and set the stack's height. Then r²SCAN+rVV10 relaxed its atoms for up to about eight steps at Γ, and r²SCAN at one other k-point lined up the sheet and the film's middle by the potentials at their atoms. The insulator's edges are medians over 6 cells of the glass alone, which PET-MAD quenched and r²SCAN relaxed. They are from PBE0 with 1/ε∞ of exact exchange, in one snapshot of PET-MAD's zero-point and 300 K vibrations. The sheet is cut from the 2H crystal, as r²SCAN+rVV10 relaxes that. Its edges are the free sheet's in HSE06, each moved as spin–orbit coupling moves r²SCAN's. The code is our DFT code, but for the crystal, the spin–orbit shifts and the glass's ε∞, which are VASP's.", "check_against_measurements": {"summary": "This method failed its check, against 20 barriers for holes by photoemission on MoS₂ and WS₂ of one or more layers. A change of insulator was 1.31 eV off (root mean square), where 0.5 was allowed and predicting no change gives 1.28. The values were 1.0 eV off, and the worst, one each of TiO₂ and ZnO, 2.5 eV. Three changes of channel on silica were 0.95 eV off, against 0.57. Six conduction edges by internal photoemission were from 0.4 eV too low to 1.4 eV too high. These figures are from before hydrogen was tethered to the anions in the melt. The channel's gap, which the barrier for electrons subtracts, is unchecked, as are the density, the permittivity and the bonds.", "properties": {}}, "caveats": ["The barriers rest on the dipoles of the film's faces, which the potential and the assumed amount of hydrogen set, and the standard errors leave that out. The potential feels no long-range field, and nothing keeps a film unpolarised. So a stack's barriers are for the film's middle, between faces whose own can differ by 2 eV. An insulator that is grown on a sheet may meet it quite differently, and its screening of the sheet's gap isn't included.", "A stack has a gap if r²SCAN gives it over 0.3 eV at its one k-point. The others are averaged in, and the mean is unsound if they are the majority.", "By our own rule, a cell is partly crystallised if its cations' strongest Bragg peak is over half a perfect crystal's. Glassy ones have 0.15 to 0.4 of it, and some lie between.", "The hybrid's gaps of these glasses can miss those of real films by about 2 eV either way. Silica's is 9.9 eV against a measured 8.9 (Afanas'ev and Stesmans, 2000).", "The quick quench leaves defects in some films, such as molecules of water, or silicon with under four anions."], "this_stack": {"electron_barrier_ev": 3.431, "hole_barrier_ev": 2.815, "r2scan_gap_at_one_k_point_ev": 2.413}, "mean_of_all_stacks": {"electron_barrier_ev": 3.694, "hole_barrier_ev": 2.551, "percent_with_a_gap": 100.0}, "partly_crystallised": false, "strongest_bragg_peak_of_the_cations": 0.133, "closest_pair_across_without_hydrogen": {"atoms": "S–O", "angstrom": 2.9}, "hydrogens_on_no_anion": 0, "oxygens_with_two_or_more_hydrogens": 0, "quench_ps": 15.6, "structure_from_learned_potential": {"lattice_angstrom": [[10.97, 0.0, 0.0], [-5.485, 9.5, 0.0], [0.0, 0.0, 22.811]], "sites_fractional": [["W", 0.1699, 0.6736, 0.0698], ["S", 0.8358, 0.3402, 0.0017], ["S", 0.8371, 0.3404, 0.1379], ["W", 0.3362, 0.0064, 0.07], ["S", 0.0033, 0.6731, 0.0007], ["S", 0.0033, 0.6745, 0.1381], ["W", 0.1702, 0.1737, 0.0699], ["S", 0.8357, 0.8402, 0.0009], ["S", 0.8373, 0.8409, 0.1377], ["W", 0.3363, 0.5063, 0.0708], ["S", 0.004, 0.1729, 0.0015], ["S", 0.0033, 0.1751, 0.1376], ["W", 0.5029, 0.8415, 0.0708], ["S", 0.1709, 0.5069, 0.0012], ["S", 0.1693, 0.5066, 0.1384], ["W", 0.5031, 0.3406, 0.0705], ["S", 0.1703, 0.0075, 0.0008], ["S", 0.1685, 0.0057, 0.1369], ["W", 0.6703, 0.673, 0.0703], ["S", 0.3369, 0.3407, 0.0019], ["S", 0.3357, 0.3392, 0.1393], ["W", 0.8362, 0.0071, 0.0696], ["S", 0.5039, 0.6754, 0.0036], ["S", 0.5033, 0.6738, 0.139], ["W", 0.6691, 0.1732, 0.0699], ["S", 0.3369, 0.8404, 0.0016], ["S", 0.3352, 0.8408, 0.1391], ["W", 0.8363, 0.5075, 0.0698], ["S", 0.5021, 0.1735, 0.0019], ["S", 0.5028, 0.1732, 0.1385], ["W", 0.0027, 0.8396, 0.0688], ["S", 0.6691, 0.5067, 0.0013], ["S", 0.6703, 0.507, 0.1389], ["W", 0.0037, 0.3408, 0.0695], ["S", 0.6692, 0.0068, 0.0014], ["S", 0.6708, 0.0084, 0.1387], ["Be", 0.3218, 0.0491, 0.6364], ["O", 0.8837, 0.7161, 0.4253], ["Be", 0.5194, 0.0387, 0.8537], ["Be", 0.6332, 0.7464, 0.4382], ["Be", 0.8321, 0.843, 0.8352], ["Be", 0.5961, 0.5669, 0.6458], ["Be", 0.9715, 0.1487, 0.7162], ["Be", 0.5341, 0.1282, 0.745], ["Be", 0.5218, 0.0398, 0.4527], ["O", 0.5175, 0.6134, 0.6899], ["Be", 0.4011, 0.8318, 0.6206], ["O", 0.5393, 0.8561, 0.6557], ["O", 0.8696, 0.822, 0.6496], ["Be", 0.6988, 0.8551, 0.3351], ["O", 0.8291, 0.4577, 0.2714], ["Be", 0.9384, 0.7305, 0.6663], ["O", 0.885, 0.7262, 0.8404], ["O", 0.6627, 0.9753, 0.3279], ["Be", 0.1385, 0.6903, 0.4911], ["Be", 0.8258, 0.7004, 0.3541], ["Be", 0.796, 0.242, 0.5862], ["O", 0.2438, 0.182, 0.4148], ["O", 0.0679, 0.4946, 0.6215], ["Be", 0.9163, 0.1264, 0.836], ["O", 0.1124, 0.9747, 0.3295], ["O", 0.5831, 0.8318, 0.7694], ["O", 0.3171, 0.7588, 0.7313], ["Be", 0.9931, 0.2361, 0.3501], ["Be", 0.3957, 0.2184, 0.2908], ["Be", 0.8992, 0.3595, 0.4043], ["Be", 0.8544, 0.4369, 0.5013], ["Be", 0.9224, 0.502, 0.6175], ["Be", 0.6986, 0.0008, 0.7573], ["O", 0.033, 0.0386, 0.7231], ["O", 0.4765, 0.8882, 0.8644], ["O", 0.6474, 0.4644, 0.6454], ["O", 0.0138, 0.0341, 0.2485], ["O", 0.9071, 0.2309, 0.8857], ["O", 0.6473, 0.048, 0.492], ["O", 0.6664, 0.1058, 0.6077], ["O", 0.2343, 0.8882, 0.8561], ["Be", 0.1756, 0.0781, 0.2657], ["O", 0.8538, 0.2385, 0.3578], ["Be", 0.6286, 0.4966, 0.4192], ["Be", 0.5692, 0.3192, 0.4794], ["O", 0.5336, 0.3366, 0.5454], ["Be", 0.1361, 0.8828, 0.4692], ["O", 0.1532, 0.7779, 0.4256], ["Be", 0.381, 0.215, 0.5455], ["O", 0.4522, 0.0947, 0.8069], ["Be", 0.29, 0.8047, 0.3862], ["Be", 0.335, 0.009, 0.307], ["O", 0.2833, 0.6298, 0.3823], ["O", 0.2296, 0.1304, 0.8003], ["O", 0.7257, 0.5029, 0.7627], ["O", 0.971, 0.7006, 0.3304], ["Be", 0.5051, 0.7042, 0.6366], ["O", 0.6223, 0.6711, 0.591], ["O", 0.9637, 0.69, 0.7277], ["Be", 0.1604, 0.1263, 0.3584], ["O", 0.3041, 0.4521, 0.4642], ["O", 0.4196, 0.3663, 0.7437], ["Be", 0.3144, 0.8009, 0.8546], ["Be", 0.0597, 0.3272, 0.6111], ["Be", 0.589, 0.6593, 0.5244], ["O", 0.8183, 0.831, 0.3251], ["O", 0.3656, 0.6732, 0.5989], ["O", 0.4462, 0.9116, 0.4102], ["O", 0.8955, 0.3334, 0.4697], ["Be", 0.4151, 0.6195, 0.3595], ["Be", 0.676, 0.9282, 0.4871], ["Be", 0.7556, 0.1736, 0.8681], ["O", 0.5698, 0.2573, 0.7112], ["Be", 0.255, 0.3713, 0.5245], ["O", 0.6769, 0.5606, 0.3562], ["O", 0.5498, 0.5877, 0.795], ["O", 0.2355, 0.6463, 0.8376], ["O", 0.5835, 0.0304, 0.7255], ["O", 0.2622, 0.8502, 0.3227], ["Be", 0.421, 0.51, 0.7449], ["Be", 0.066, 0.0901, 0.7936], ["O", 0.9887, 0.0934, 0.3619], ["Be", 0.9641, 0.559, 0.3108], ["O", 0.2473, 0.2292, 0.3016], ["Be", 0.4831, 0.8508, 0.725], ["O", 0.8601, 0.7471, 0.5312], ["Be", 0.261, 0.3713, 0.3175], ["O", 0.2547, 0.6496, 0.4983], ["O", 0.0128, 0.1695, 0.471], ["Be", 0.1142, 0.8373, 0.3284], ["Be", 0.6686, 0.3448, 0.277], ["Be", 0.2155, 0.5425, 0.593], ["Be", 0.4385, 0.27, 0.7001], ["O", 0.4856, 0.3605, 0.4264], ["O", 0.1095, 0.5771, 0.2839], ["O", 0.9479, 0.0032, 0.8395], ["Be", 0.7035, 0.4115, 0.7028], ["O", 0.7377, 0.0561, 0.8238], ["Be", 0.6547, 0.3905, 0.5883], ["Be", 0.1863, 0.056, 0.7231], ["O", 0.7881, 0.9056, 0.451], ["Be", 0.7919, 0.6178, 0.4788], ["O", 0.7942, 0.793, 0.7577], ["Be", 0.6636, 0.0195, 0.6643], ["O", 0.4188, 0.138, 0.3458], ["O", 0.7279, 0.4512, 0.4653], ["O", 0.9554, 0.6567, 0.6137], ["Be", 0.1098, 0.3719, 0.7531], ["Be", 0.63, 0.7215, 0.7529], ["O", 0.0576, 0.9646, 0.4671], ["O", 0.4122, 0.5012, 0.3244], ["O", 0.3138, 0.0753, 0.2497], ["Be", 0.841, 0.6724, 0.7714], ["Be", 0.5461, 0.4798, 0.3172], ["Be", 0.56, 0.6495, 0.8561], ["Be", 0.9893, 0.7093, 0.5505], ["Be", 0.5784, 0.4581, 0.7892], ["Be", 0.3369, 0.3307, 0.4462], ["O", 0.6793, 0.7966, 0.8681], ["O", 0.5388, 0.3612, 0.2779], ["Be", 0.3634, 0.2743, 0.8011], ["O", 0.5522, 0.7723, 0.5], ["O", 0.8588, 0.4275, 0.684], ["Be", 0.9027, 0.8421, 0.4703], ["Be", 0.1402, 0.132, 0.4735], ["O", 0.6358, 0.6179, 0.467], ["O", 0.0437, 0.2987, 0.6837], ["O", 0.7943, 0.3846, 0.5725], ["Be", 0.3011, 0.5549, 0.8357], ["Be", 0.579, 0.0301, 0.5541], ["Be", 0.9301, 0.0507, 0.4275], ["O", 0.486, 0.1541, 0.4597], ["O", 0.9292, 0.2373, 0.5713], ["Be", 0.2942, 0.9201, 0.5649], ["O", 0.2145, 0.9353, 0.743], ["O", 0.4069, 0.5624, 0.8829], ["Be", 0.134, 0.5204, 0.3458], ["Be", 0.5398, 0.2359, 0.8473], ["Be", 0.3991, 0.7467, 0.5304], ["Be", 0.8736, 0.9102, 0.7067], ["Be", 0.5446, 0.8915, 0.3721], ["Be", 0.9622, 0.9673, 0.3142], ["O", 0.342, 0.0762, 0.5722], ["Be", 0.6135, 0.883, 0.8399], ["Be", 0.2195, 0.6215, 0.7669], ["Be", 0.2714, 0.567, 0.4483], ["Be", 0.2517, 0.8444, 0.7072], ["O", 0.9868, 0.5123, 0.3794], ["O", 0.805, 0.0284, 0.7035], ["O", 0.2092, 0.4025, 0.5805], ["Be", 0.9939, 0.6633, 0.4012], ["Be", 0.0063, 0.4225, 0.6838], ["Be", 0.7279, 0.1368, 0.321], ["O", 0.1556, 0.8274, 0.53], ["Be", 0.9462, 0.5439, 0.7322], ["O", 0.1288, 0.3737, 0.339], ["O", 0.9779, 0.5942, 0.5042], ["O", 0.6613, 0.1944, 0.2751], ["O", 0.2748, 0.4902, 0.7718], ["O", 0.2969, 0.8911, 0.6417], ["O", 0.6287, 0.1869, 0.8811], ["O", 0.3037, 0.1473, 0.6766], ["Be", 0.7978, 0.7574, 0.5923], ["O", 0.0637, 0.5029, 0.7465], ["O", 0.0259, 0.2226, 0.7848], ["Be", 0.4119, 0.1917, 0.407], ["O", 0.2708, 0.2411, 0.5149], ["Be", 0.9464, 0.2454, 0.5036], ["Be", 0.2731, 0.0041, 0.8038], ["O", 0.5629, 0.7533, 0.377], ["O", 0.4981, 0.344, 0.8409], ["O", 0.4279, 0.8979, 0.5533], ["H", 0.9614, 0.9699, 0.2175], ["H", 0.5776, 0.1217, 0.2566], ["H", 0.8654, 0.4246, 0.2405], ["H", 0.178, 0.6752, 0.2773], ["H", 0.396, 0.5941, 0.9211], ["H", 0.9735, 0.3124, 0.9067], ["H", 0.1328, 0.8298, 0.8565], ["H", 0.8588, 0.6625, 0.8727]]}, "structure_after_r2scan": {"lattice_angstrom": [[10.97, 0.0, 0.0], [-5.485, 9.5, 0.0], [0.0, 0.0, 22.811]], "sites_fractional": [["W", 0.1754, 0.6905, 0.0695], ["S", 0.8417, 0.3579, 0.0004], ["S", 0.8424, 0.3572, 0.1373], ["W", 0.3417, 0.0236, 0.0696], ["S", 0.0091, 0.6901, 1.0], ["S", 0.0085, 0.691, 0.138], ["W", 0.1756, 0.1903, 0.0696], ["S", 0.8414, 0.8568, 0.9999], ["S", 0.842, 0.857, 0.1371], ["W", 0.3418, 0.5234, 0.0702], ["S", 0.0108, 0.1902, 0.0007], ["S", 0.0086, 0.1919, 0.1377], ["W", 0.5086, 0.8582, 0.0701], ["S", 0.1766, 0.5244, 0.0004], ["S", 0.1746, 0.5233, 0.1383], ["W", 0.5088, 0.3574, 0.0701], ["S", 0.1761, 0.0246, 0.9998], ["S", 0.1743, 0.0221, 0.1368], ["W", 0.6755, 0.6901, 0.0695], ["S", 0.3424, 0.3571, 0.0012], ["S", 0.3418, 0.3565, 0.1392], ["W", 0.8424, 0.0244, 0.0688], ["S", 0.5092, 0.6923, 0.0025], ["S", 0.5091, 0.6909, 0.1389], ["W", 0.6749, 0.1905, 0.0689], ["S", 0.3421, 0.8572, 0.001], ["S", 0.3413, 0.8573, 0.1389], ["W", 0.8419, 0.5245, 0.0691], ["S", 0.5072, 0.1909, 0.0011], ["S", 0.509, 0.19, 0.1383], ["W", 0.0086, 0.8571, 0.0682], ["S", 0.6744, 0.5235, 0.0003], ["S", 0.6761, 0.5242, 0.1385], ["W", 0.0093, 0.3573, 0.0687], ["S", 0.6748, 0.0235, 0.0003], ["S", 0.6765, 0.0251, 0.1382], ["Be", 0.3184, 0.0452, 0.6367], ["O", 0.8838, 0.7136, 0.425], ["Be", 0.5161, 0.0337, 0.8541], ["Be", 0.6342, 0.7444, 0.4377], ["Be", 0.8292, 0.838, 0.8369], ["Be", 0.5971, 0.5649, 0.6463], ["Be", 0.9678, 0.1435, 0.7171], ["Be", 0.5295, 0.1228, 0.7455], ["Be", 0.5251, 0.0391, 0.4524], ["O", 0.5158, 0.6087, 0.6903], ["Be", 0.3987, 0.828, 0.6212], ["O", 0.5366, 0.8516, 0.6564], ["O", 0.8676, 0.8172, 0.6497], ["Be", 0.699, 0.8525, 0.3341], ["O", 0.8292, 0.4539, 0.2721], ["Be", 0.9361, 0.7253, 0.6666], ["O", 0.8807, 0.72, 0.841], ["O", 0.6638, 0.9734, 0.3279], ["Be", 0.1394, 0.6888, 0.491], ["Be", 0.8261, 0.6982, 0.3532], ["Be", 0.7946, 0.2379, 0.5862], ["O", 0.2436, 0.1812, 0.4144], ["O", 0.0665, 0.4908, 0.6225], ["Be", 0.9121, 0.1214, 0.8365], ["O", 0.1123, 0.9725, 0.329], ["O", 0.5796, 0.8257, 0.7703], ["O", 0.3138, 0.7542, 0.7323], ["Be", 0.9932, 0.2342, 0.3495], ["Be", 0.3967, 0.2167, 0.2903], ["Be", 0.899, 0.3585, 0.4043], ["Be", 0.8552, 0.4349, 0.5013], ["Be", 0.9213, 0.4981, 0.6178], ["Be", 0.695, 0.9949, 0.7583], ["O", 0.0298, 0.0335, 0.7243], ["O", 0.473, 0.8829, 0.8648], ["O", 0.6484, 0.4623, 0.6458], ["O", 0.0153, 0.0334, 0.2478], ["O", 0.9049, 0.2281, 0.8868], ["O", 0.6476, 0.0449, 0.493], ["O", 0.6646, 0.1029, 0.6088], ["O", 0.231, 0.8827, 0.8567], ["Be", 0.1767, 0.076, 0.265], ["O", 0.8542, 0.2373, 0.3577], ["Be", 0.6286, 0.495, 0.4183], ["Be", 0.5708, 0.3184, 0.4795], ["O", 0.5336, 0.3353, 0.5455], ["Be", 0.1386, 0.8825, 0.4694], ["O", 0.1538, 0.7775, 0.4253], ["Be", 0.3804, 0.2134, 0.5462], ["O", 0.4494, 0.0912, 0.8078], ["Be", 0.2911, 0.8039, 0.3862], ["Be", 0.3366, 0.0072, 0.3068], ["O", 0.2847, 0.6279, 0.3813], ["O", 0.2263, 0.1266, 0.8025], ["O", 0.7228, 0.496, 0.7636], ["O", 0.9717, 0.699, 0.3299], ["Be", 0.5023, 0.6998, 0.6373], ["O", 0.6217, 0.6674, 0.5909], ["O", 0.9606, 0.6843, 0.7281], ["Be", 0.161, 0.1246, 0.3579], ["O", 0.3051, 0.4505, 0.4641], ["O", 0.418, 0.3606, 0.745], ["Be", 0.3109, 0.7952, 0.8551], ["Be", 0.0571, 0.3197, 0.6112], ["Be", 0.5869, 0.6548, 0.5243], ["O", 0.8187, 0.8287, 0.324], ["O", 0.363, 0.6684, 0.5993], ["O", 0.4482, 0.9103, 0.4101], ["O", 0.895, 0.3309, 0.4697], ["Be", 0.4159, 0.6176, 0.3581], ["Be", 0.6763, 0.9251, 0.4877], ["Be", 0.7525, 0.1691, 0.8686], ["O", 0.5644, 0.2504, 0.7104], ["Be", 0.2538, 0.368, 0.5243], ["O", 0.677, 0.558, 0.3554], ["O", 0.5478, 0.5824, 0.7957], ["O", 0.232, 0.6398, 0.8384], ["O", 0.5795, 0.0248, 0.7269], ["O", 0.2633, 0.8488, 0.3226], ["Be", 0.419, 0.5042, 0.7454], ["Be", 0.0633, 0.0848, 0.795], ["O", 0.9881, 0.0911, 0.3612], ["Be", 0.9644, 0.5572, 0.3106], ["O", 0.2481, 0.2271, 0.301], ["Be", 0.4798, 0.8455, 0.726], ["O", 0.8604, 0.7444, 0.531], ["Be", 0.2618, 0.3694, 0.3164], ["O", 0.2567, 0.6499, 0.4966], ["O", 0.0114, 0.1666, 0.4703], ["Be", 0.115, 0.8355, 0.3279], ["Be", 0.6686, 0.3417, 0.277], ["Be", 0.2137, 0.5368, 0.595], ["Be", 0.4331, 0.2641, 0.7003], ["O", 0.4861, 0.3591, 0.426], ["O", 0.1092, 0.5744, 0.2834], ["O", 0.9444, 0.9985, 0.8407], ["Be", 0.6998, 0.4053, 0.7032], ["O", 0.7339, 0.0503, 0.8249], ["Be", 0.6545, 0.3876, 0.5886], ["Be", 0.1824, 0.051, 0.723], ["O", 0.7873, 0.9032, 0.4502], ["Be", 0.7917, 0.6155, 0.4785], ["O", 0.7908, 0.7867, 0.7577], ["Be", 0.6607, 0.0161, 0.6653], ["O", 0.419, 0.1363, 0.3456], ["O", 0.7288, 0.4498, 0.4652], ["O", 0.9549, 0.6531, 0.6137], ["Be", 0.1076, 0.3668, 0.7537], ["Be", 0.6276, 0.7164, 0.7538], ["O", 0.0586, 0.9625, 0.4672], ["O", 0.4129, 0.4998, 0.3226], ["O", 0.315, 0.0729, 0.2493], ["Be", 0.8376, 0.6665, 0.7719], ["Be", 0.5467, 0.4786, 0.3158], ["Be", 0.5577, 0.642, 0.8573], ["Be", 0.9894, 0.7064, 0.5505], ["Be", 0.5761, 0.4523, 0.7903], ["Be", 0.3376, 0.3296, 0.4454], ["O", 0.6758, 0.7903, 0.869], ["O", 0.5393, 0.3591, 0.277], ["Be", 0.3601, 0.2706, 0.803], ["O", 0.5517, 0.7694, 0.5004], ["O", 0.8563, 0.422, 0.6845], ["Be", 0.904, 0.8399, 0.47], ["Be", 0.1394, 0.1297, 0.4731], ["O", 0.6359, 0.6158, 0.4667], ["O", 0.0417, 0.293, 0.6838], ["O", 0.7937, 0.3809, 0.5725], ["Be", 0.2981, 0.5485, 0.836], ["Be", 0.5779, 0.027, 0.5548], ["Be", 0.9282, 0.0487, 0.4265], ["O", 0.4901, 0.1542, 0.459], ["O", 0.9271, 0.2316, 0.5711], ["Be", 0.2946, 0.9183, 0.5649], ["O", 0.2133, 0.9328, 0.7436], ["O", 0.4038, 0.5572, 0.8834], ["Be", 0.1354, 0.5184, 0.3452], ["Be", 0.5361, 0.2311, 0.8491], ["Be", 0.3986, 0.7439, 0.5303], ["Be", 0.8709, 0.9042, 0.7072], ["Be", 0.5449, 0.8885, 0.3716], ["Be", 0.9622, 0.9653, 0.3133], ["O", 0.3437, 0.0745, 0.5726], ["Be", 0.6092, 0.8761, 0.8408], ["Be", 0.2159, 0.6165, 0.7678], ["Be", 0.2727, 0.5657, 0.4474], ["Be", 0.2491, 0.8406, 0.708], ["O", 0.9882, 0.5113, 0.3795], ["O", 0.8017, 0.024, 0.7047], ["O", 0.2062, 0.3973, 0.5805], ["Be", 0.9947, 0.6623, 0.4011], ["Be", 0.004, 0.417, 0.6843], ["Be", 0.7282, 0.1348, 0.321], ["O", 0.1564, 0.8255, 0.5302], ["Be", 0.9431, 0.5383, 0.7328], ["O", 0.1298, 0.3715, 0.3387], ["O", 0.979, 0.5918, 0.5043], ["O", 0.6606, 0.1914, 0.275], ["O", 0.2728, 0.4846, 0.772], ["O", 0.2953, 0.8878, 0.6425], ["O", 0.6255, 0.1815, 0.882], ["O", 0.2974, 0.1433, 0.6761], ["Be", 0.7971, 0.7536, 0.5918], ["O", 0.0604, 0.4969, 0.7475], ["O", 0.022, 0.2181, 0.7856], ["Be", 0.4145, 0.1905, 0.4067], ["O", 0.2695, 0.2377, 0.5151], ["Be", 0.9449, 0.2417, 0.5033], ["Be", 0.2701, 0.0003, 0.8049], ["O", 0.5633, 0.7505, 0.3765], ["O", 0.4954, 0.3401, 0.8427], ["O", 0.4274, 0.8943, 0.5541], ["H", 0.9617, 0.9704, 0.2166], ["H", 0.5748, 0.1187, 0.2576], ["H", 0.8671, 0.4169, 0.2433], ["H", 0.1782, 0.6724, 0.2766], ["H", 0.3923, 0.5935, 0.9203], ["H", 0.9746, 0.3233, 0.8955], ["H", 0.1294, 0.8239, 0.8574], ["H", 0.8548, 0.6553, 0.8731]]}, "definitions": "The barrier for holes is the channel's valence edge less the insulator's, and that for electrons is the insulator's conduction edge less the channel's. By our own rule, the glass's valence edge passes over one filled level for every 20 anions, which in oxides usually puts it 0.2 to 0.7 eV under the highest, and with nitrogen can put it further. Its conduction edge passes over up to as many empty levels that are spread over fewer than ten atoms.", "run_times": ["r²SCAN and HSE06 on the channel in our DFT code, 2 runs (3 to 12 atoms): 22 to 28 s each on 16 vCPUs (AMD EPYC, Intel Xeon).", "melt, quench and vibrations of the glass with PET-MAD, 6 runs (152 atoms): 3,662 to 5,825 s each on 4 vCPUs (AMD EPYC).", "r²SCAN relaxation of the glass in our DFT code, 6 runs (152 atoms): 61 to 230 s each on 16 vCPUs (AMD EPYC, Intel Xeon).", "levels of the glass in our DFT code, once with HSE06 and twice with dielectric-dependent PBE0, 6 runs (152 atoms): 126 to 235 s each on 16 vCPUs (AMD EPYC, Intel Xeon).", "melt and quench of the film with PET-MAD, 16 runs (180 atoms): 1,250 to 4,261 s each on 4 vCPUs (AMD EPYC, Intel Xeon).", "relaxation of the sheet on the film with PET-MAD and D3, 16 runs (216 atoms): 903 to 1,410 s each on 4 vCPUs (AMD EPYC).", "r²SCAN+rVV10 relaxation of the stack in our DFT code, 16 runs (216 atoms): 51 to 96 s each on 16 vCPUs (AMD EPYC, Intel Xeon)."]}